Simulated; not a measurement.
{"material": "amorphous Ti₆₂Nb₂₄La₁₄ oxide", "nominal_atomic_percent": {"La": 4.59, "Nb": 7.87, "O": 67.21, "Ti": 20.33}, "how_its_cells_were_made": "The learned potential PET-MAD-S 1.6 cooled 6 melts of about 99 atoms (starting temperature 3000 to 4000 K) at 67 to 88 K/ps, with its pressure corrected to DFT's, to 45% of their starting temperature, and then to 300 K in a few ps. VASP, in r²SCAN+rVV10 without spin, then relaxed each glass's atoms and volume at 0 K. Springs kept the hot anions from pairing. So fast a quench leaves more disorder than a real glass has, and the composition may really crystallise or unmix.", "cells": 6, "density": {"method": "The volume that VASP's r²SCAN+rVV10 gave after the learned potential's quench.", "known_error": "It was 4% from the measured density (root mean square) in 45 oxide glasses and dense films.", "g_per_cm3": 4.59}, "thermal_conductivity": {"method": "Calculated by the harmonic theory of Allen and Feldman, in r²SCAN+rVV10 without spin, by our plane-wave PAW DFT code. That relaxed each cell's atoms again at its volume, to 0.003 eV/Å, and found its force constants by perturbation theory, at 500 eV and Γ. They were interpolated to 4×4×4 wavevectors, with the long-ranged forces of the Born charges. A mode's diffusivity sums its couplings to the others by the heat flux, and we gave that sum's delta function a Gaussian's standard deviation of 1.1 to 1.2 meV, which is four spacings of the lower half of the modes. The modes have Bose–Einstein statistics, and the structure is frozen at every temperature. Anharmonicity, the long free paths of sound waves, any electrons' heat and a film's interfaces are left out.", "known_error": "It usually reads low, and it failed its check on films. For about 55 bulk oxide glasses at room temperature, it gave a median 0.8 of the measured value, and 0.65 to 1.1 for eight in ten. About a quarter of those were measured as diffusivities, which we multiplied by our own heat capacities. For 19 oxide and nitride films the median was 0.8 too, but that range was 0.5 to 1.6, and it predicted the changes between one laboratory's films no better than assuming none. In–Zn and In–Ga–Zn oxides read 0.45 to 0.75, and no oxide of Hf or Zr could be checked. Other temperatures are nearly unchecked, and the cold values can be much lower still, as Si₃N₄'s was at 100 K.", "numerical_tests": "In tests on three to fourteen oxide cells each, other k-points, a higher cutoff or HSE06 moved the value at 300 K by under 2%. Twice the atoms moved Al₂O₃'s by 2%, and SiO₂'s by −1 ± 8%. VASP's force constants, with our own sum, agreed within 3% in two cells.", "cautions": ["Some of these results are doubtful; see the notes after them."], "at_300_k_w_per_m_k": 0.979, "its_standard_error_over_the_cells": 0.02, "by_cell_at_300_k_w_per_m_k": {"1": 0.986, "2": 1.03, "3": 0.952, "4": 0.922, "5": 0.983, "6": 1.01}, "thermal_diffusivity_at_300_k_mm2_per_s": 0.395, "by_temperature_w_per_m_k": {"100 K": 0.455, "150 K": 0.654, "200 K": 0.8, "250 K": 0.904, "300 K": 0.979, "400 K": 1.07, "500 K": 1.13, "600 K": 1.16}, "notes_on_the_results": {"cautions": ["In cell 2, some interpolated modes away from Γ are imaginary, and are left out.", "In cell 2, halving or doubling the Gaussian changes the value at 100 K by 12%."]}}, "minimum_thermal_conductivity": {"method": "Cahill and Pohl's formula, for comparison, with the speeds of sound from Voigt's averages of VASP's r²SCAN+rVV10 elastic constants. For those a learned potential proposed how the ions follow a strain.", "known_error": "For about 75 oxides and nitrides, the value at 300 K was a median 1.0 times the measured one, and 0.7 to 1.6 for eight in ten. Such cells' Young's moduli average about a fifth under the measured ones, so the speeds are probably a tenth low.", "longitudinal_and_transverse_speeds_km_per_s": [5.72, 3.0], "at_300_k_w_per_m_k": 1.1, "at_high_temperature_w_per_m_k": 1.2}, "thermodynamics": {"method": "Our harmonic sums over the same r²SCAN+rVV10 modes of our DFT code, at constant volume.", "known_error": "They weren't checked against measurements. They leave out anharmonicity, expansion, the glass transition and the configurational entropy.", "heat_capacity_j_per_g_k": {"100 K": 0.209, "150 K": 0.327, "200 K": 0.419, "250 K": 0.489, "300 K": 0.54, "400 K": 0.607, "500 K": 0.645, "600 K": 0.668}, "vibrational_entropy_at_300_k_j_per_k_and_mole_of_atoms": 18.6, "zero_point_energy_mev_per_atom": 71.7}, "vibrations": {"method": "Our sums over the same harmonic r²SCAN+rVV10 modes and Allen–Feldman diffusivities of our DFT code, with the cells pooled. A participation ratio is 1 where all atoms share a mode's energy equally.", "known_error": "They weren't checked against measurements. In four cells of various glasses, VASP's wavenumbers agreed within about 5 cm⁻¹ (root mean square). So small a cell describes the lowest band poorly, and overstates a localised mode's participation ratio.", "columns": ["per cent of the modes", "their mean diffusivity in mm²/s", "per cent of the conductivity at 300 K", "their mean participation ratio at Γ", "per cent of the infrared intensity at Γ, by the Born charges of every cell"], "by_wavenumber_per_cm": {"0 to 50": [1.3, 1.047, 4.8, 0.15, 0.2], "50 to 100": [6.0, 0.559, 11.4, 0.2, 1.1], "100 to 150": [8.0, 0.473, 12.6, 0.35, 2.5], "150 to 200": [8.5, 0.434, 11.8, 0.45, 4.0], "200 to 250": [8.9, 0.399, 11.0, 0.46, 6.3], "250 to 300": [8.8, 0.392, 10.2, 0.47, 9.4], "300 to 350": [8.0, 0.381, 8.5, 0.46, 9.3], "350 to 400": [7.5, 0.346, 6.8, 0.43, 9.5], "400 to 450": [6.9, 0.323, 5.5, 0.4, 8.2], "450 to 500": [6.5, 0.305, 4.5, 0.37, 9.6], "500 to 550": [5.7, 0.275, 3.3, 0.34, 9.3], "550 to 600": [5.4, 0.278, 2.8, 0.32, 9.8], "600 to 650": [4.7, 0.278, 2.2, 0.31, 8.6], "650 to 700": [3.2, 0.272, 1.4, 0.26, 4.1], "700 to 750": [2.3, 0.308, 1.0, 0.29, 2.4], "750 to 800": [2.8, 0.3, 1.0, 0.25, 1.5], "800 to 850": [2.4, 0.273, 0.7, 0.21, 1.8], "850 to 900": [2.0, 0.218, 0.4, 0.14, 1.8], "900 to 950": [0.9, 0.223, 0.2, 0.09, 0.5], "950 to 1000": [0.1, 0.094, 0.0, 0.05, 0.0]}}, "dielectric_response": {"method": "Perturbation theory in r²SCAN+rVV10 by our DFT code, on a shifted 2×2×2 mesh, with the ions' part from the harmonic modes at Γ. One soft mode can dominate that part in a cell, so these are medians over every cell.", "known_error": "These weren't themselves checked against measurements. In 356 oxide cells both constants were a median 2% above those of a method in VASP, whose static constant erred by about 25% against measured oxides. That one was 1.6 to 1.8 times too high for five of nine films with much La or Zr, and only 0.4 to 0.6 of the four highest measured constants, those of Nb₂O₅, SrTa₂O₆, LaLuO₃ and a bismuth borate.", "electronic_dielectric_constant": 5.2, "static_dielectric_constant": 30.1, "mean_born_charges_e": {"La": 4.59, "Nb": 6.15, "O": -2.61, "Ti": 5.18}}, "run_times": ["r²SCAN+rVV10 relaxation, perturbation theory with a field and Allen–Feldman sums in our DFT code, 6 runs (97 to 104 atoms): 479 to 573 s each on 16 vCPUs (AMD EPYC)."]}